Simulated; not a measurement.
{"formula": "Pt3Cu4", "space_group": "Imm2", "property": "Bader charges", "method": {"name": "r²SCAN, with Bader's analysis of the density", "program": "our DFT code", "known_error": "In our tests on over 100 crystals, our DFT code's and VASP's mean charges of an element differed by 0.01 e in the median, and by about 0.3 e at most, in perchlorates, where our DFT code's match a calculation with all the electrons."}, "notes": ["Sites are numbered by element in the order of the structure's list, and are given only where an element's atoms differ by 0.05 e or more.", "A Bader charge is not an oxidation state: in a salt it's usually smaller, and in an alloy it also counts how the atoms share the space.", "Our own script averages the atoms' charges, and gives any maximum of the density on a bond between two like atoms of a non-metal or metalloid to those atoms.", "Electrons between the atoms, as in an electride, count as an atom's unless the density has a maximum there.", "The values leave out spin–orbit coupling."], "caution": "The crystal's structure or ground state is in some doubt; see the notes after the results.", "values": {"mean_charges_e": {"Pt": -0.35, "Cu": 0.26}, "charges_of_unlike_sites_e": {"Pt1": -0.24, "Pt2": -0.48, "Pt3": -0.32, "Cu1": 0.16, "Cu2": 0.41, "Cu3": 0.23, "Cu4": 0.25}, "mean_basin_volumes_Å3": {"Pt": 16.5, "Cu": 10.8}}, "structure": {"cell": {"a": 2.704, "b": 3.658, "c": 18.797}, "sites": [["Pt", "2a", 0, 0, 0], ["Pt", "2a", 0, 0, 0.1459], ["Pt", "2a", 0, 0, 0.4171], ["Cu", "2a", 0, 0, 0.2817], ["Cu", "2a", 0, 0, 0.5723], ["Cu", "2a", 0, 0, 0.7157], ["Cu", "2a", 0, 0, 0.8482]], "relaxed_in": "r²SCAN", "starting_structure": "a calculated one from the Alexandria database"}, "ground_state": {"method": "r²SCAN", "program": "our DFT code", "energy_above_hull_meV_per_atom": 66, "magnetic_order": "none"}, "notes_on_the_results": {"notes": ["The remaining notes are on the crystal's structure and ground state.", "Another structure of this formula, one from Alexandria in space group R-3, lies 26 meV per atom below the crystal."]}, "run_times": {"this_property": ["Our DFT code, r²SCAN single point with Bader charges (7 atoms, 1,280 k-points): 1.7 min on 4 vCPUs (Intel Xeon)."]}}